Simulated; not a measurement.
{"formula": "C16H10N2O3", "space_group": "P-1", "property": "orbital make-up of the electronic states", "method": {"name": "r²SCAN+rVV10, with Löwdin's projections of the states", "program": "our DFT code", "known_error": "In our tests on 61 crystals, our DFT code and VASP agreed within 0.05 eV on a centre and 1 point on a share nine times in ten, but another choice of orbitals often changes a share by 10 to 60% of itself, and typically moves a centre by 0.1 eV, or by 0.3 for an early metal's d and 0.7 for a metal's p."}, "notes": ["Our DFT code projects the states on free atoms' orbitals, made orthogonal by Löwdin's method, and our own script averages over energy, so counts and shares are approximate.", "A shell's centre is the mean energy of the middle 80% of its filled states, over all its element's atoms, and its marks are the means around their 10% and 90% points. Its count includes its share of the bonds, so a formally empty shell has one too.", "Energies are from the valence-band top, and states are counted down to −12 eV. A shell may have gaps between its marks, so its centre is a mean and needn't be a level. Weight in a distant band can pull a mark far out, and the centre too.", "The shares of the highest filled and the lowest empty state are means over any states that are degenerate with them. Those within 0.3 eV can differ, since a flatter band nearby can outweigh that state.", "The rest of the states lies in shells that aren't named, such as most elements' outer s, or in no orbital, as between the atoms.", "The remaining notes are on the crystal's structure and ground state.", "In a crystal of molecules, the gap in r²SCAN+rVV10 was typically 35 to 45% narrower than by G₀W₀ in our tests."], "caution": "Some of these results are doubtful; see the notes after them.", "values": {"filled_shells": {"C 2p": {"electrons_per_atom": 2.7, "centre_eV": -4.94, "lower_mark_eV": -9.7, "upper_mark_eV": -1.1}, "H 1s": {"electrons_per_atom": 0.7, "centre_eV": -5.69, "lower_mark_eV": -9.8, "upper_mark_eV": -3.0}, "O 2p": {"electrons_per_atom": 4.5, "centre_eV": -3.58, "lower_mark_eV": -7.6, "upper_mark_eV": -0.8}, "N 2p": {"electrons_per_atom": 3.2, "centre_eV": -4.85, "lower_mark_eV": -10.9, "upper_mark_eV": -0.5}}, "shares_within_0.3_eV_of_the_valence_band_top_percent": {"C 2p": 45, "N 2p": 33, "O 2p": 20, "the rest": 1}, "shares_within_0.3_eV_of_the_conduction_band_bottom_percent": {"C 2p": 71, "N 2p": 15, "O 2p": 8, "the rest": 4}, "shares_of_the_highest_filled_state_percent": {"C 2p": 54, "N 2p": 27, "O 2p": 18, "the rest": 1}, "shares_of_the_lowest_empty_state_percent": {"C 2p": 73, "N 2p": 15, "O 2p": 6, "the rest": 6}}, "structure": {"cell": {"a": 7.118, "b": 7.901, "c": 10.727, "alpha": 82.21, "beta": 85.64, "gamma": 89.6}, "sites": [["C", "2i", 0.0059, 0.1666, 0.0708], ["C", "2i", 0.0303, 0.6349, 0.1258], ["C", "2i", 0.0526, 0.4765, 0.7751], ["C", "2i", 0.0832, 0.2778, 0.963], ["C", "2i", 0.1873, 0.112, 0.6108], ["C", "2i", 0.1991, 0.9502, 0.5737], ["C", "2i", 0.2442, 0.2564, 0.5266], ["C", "2i", 0.248, 0.5031, 0.7635], ["C", "2i", 0.2717, 0.9383, 0.4513], ["C", "2i", 0.2798, 0.3013, 0.9488], ["C", "2i", 0.2937, 0.7897, 0.3832], ["C", "2i", 0.316, 0.2433, 0.4039], ["C", "2i", 0.3292, 0.0816, 0.3686], ["C", "2i", 0.3616, 0.4155, 0.849], ["C", "2i", 0.3952, 0.0265, 0.2446], ["C", "2i", 0.3968, 0.2064, 0.0397], ["H", "2i", 0.0336, 0.4578, 0.2953], ["H", "2i", 0.1454, 0.8531, 0.9148], ["H", "2i", 0.1274, 0.1267, 0.7047], ["H", "2i", 0.1811, 0.6577, 0.1149], ["H", "2i", 0.1478, 0.8386, 0.6369], ["H", "2i", 0.23, 0.3818, 0.5554], ["H", "2i", 0.3107, 0.5901, 0.6846], ["H", "2i", 0.3562, 0.3576, 0.34], ["H", "2i", 0.4553, 0.9501, 0.7818], ["H", "2i", 0.5131, 0.4315, 0.84], ["O", "2i", 0.2616, 0.6405, 0.4178], ["O", "2i", 0.3628, 0.8455, 0.2619], ["O", "2i", 0.4301, 0.7891, 0.9674], ["N", "2i", 0.1055, 0.0891, 0.157], ["N", "2i", 0.2955, 0.1096, 0.1407]], "relaxed_in": "r²SCAN+rVV10", "starting_structure": "a measured one from the Crystallography Open Database"}, "ground_state": {"method": "r²SCAN+rVV10", "program": "our DFT code", "energy_above_hull_meV_per_atom": 252, "magnetic_order": "none"}, "notes_on_the_results": {"notes": ["What a shell has below the lowest energy that is counted, as in the 2s bands of N, O and F, is left out, so its count can be short. That limit may run through a band here, so the marks and centres of N 2p may depend on it.", "The remaining notes are on the crystal's structure and ground state.", "Its volume ends 7% smaller than in the measured structure from which it began. The calculation leaves out thermal and zero-point expansion."]}, "run_times": {"this_property": ["Our DFT code, r²SCAN+rVV10 single point with density of states (62 atoms, 48 k-points, 336-point k-mesh for the density of states): 3.8 min on 16 vCPUs (Intel Xeon)."]}}